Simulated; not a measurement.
{"material": "amorphous SiO₂/largely crystalline HfO₂ with an oxide layer of 50% Lu and 50% Y", "family": "dipole layers between amorphous silica and largely crystalline hafnia", "design": {"dopant": "Lu", "codopant": "Y", "share": 50}, "added_cations_1e14_per_cm2": {"Lu": 3.63, "Y": 3.63}, "method": "Learned potentials made this structure. NEP89 quenched the two films, and PET-MAD relaxed them, and then, with every mass set to 25 u, melted the middle of the stack at 5000 K, held it at 3200 K for 4.5 ps, cooled it to 1400 K in 9 ps and then to 100 K, and relaxed it. r²SCAN at 500 eV (PAW, Γ point, dipole correction) then relaxed it for up to 12 steps, towards 0.12 eV/Å. Atoms tagged 0 stayed where the potentials put them, and those tagged 2 moved as one body. The undoped stacks' and crystalline oxides' values were calculated beforehand in the DFT code, with the same PAW files. A threshold shift is the vacuum step of a blank, which is the same stack with a layer of HfO₂, less this stack's.", "check_against_measurements": "This method missed its check: for six elements, differences between mean shifts were 0.32 V off, where 0.25 was allowed and predicting no change gives 0.44. That supports a large change's direction, and not its size. The other quantities are unchecked. No measured shift was compared for Lu. Measured with Y alone, in other stacks: −0.14 V for 0.1 nm of its oxide, and −0.22 V for 0.7 nm (Zheng et al., IEEE Transactions on Electron Devices, 2022).", "limits": "There is no silicon channel, gate metal or fixed charge, and the layer was put at the interface by hand. The potentials have no explicit long-range electrostatics. PET-MAD's energies favour large dipoles more than r²SCAN's do, so it probably exaggerates differences between layers. The slab's free faces can set its gap. The melt's height is fixed by an assumed volume for each oxide, which the added thickness mostly repeats.", "note": "This is one small glass. Its step scatters from glass to glass by 0.6 to 1.2 V, depending on the layer, so only the mean of many is a prediction. A state's shares are as the DFT code divides it among the atoms, and another division would give other shares.", "zero_of_the_shifts": "The blank only adds HfO₂ to HfO₂, which should shift nothing, yet its vacuum step lies 0.26 ± 0.05 V from that of the stack with no layer, for an unknown cause. So the zero of these shifts is unsure by about that much, and those from the blank were mostly more negative than the measured ones.", "threshold_shift_of_all_cells_V": {"mean": -0.373, "standard_error": 0.077, "cells": 128, "mean_from_the_stack_with_no_layer": -0.108}, "r2SCAN": {"vacuum_step_hafnia_less_silica_eV": -0.176, "slab_gap_eV": 4.052, "highest_filled_state_shares": {"Si": 0.0, "O": 0.95, "Hf": 0.04, "Y": 0.0, "Lu": 0.0}, "lowest_empty_state_shares": {"Si": 0.22, "O": 0.66, "Hf": 0.02, "Y": 0.02, "Lu": 0.07}, "threshold_shift_V": -0.676, "largest_force_left_eV_per_angstrom": 0.818, "dopants": {"Lu": {"effective_coordination_number": 4.17, "oxygen_bond_angstrom": 2.154, "share_of_its_oxygens_on_Si": 0.61, "share_of_its_oxygens_on_Hf": 0.39}, "Y": {"effective_coordination_number": 5.26, "oxygen_bond_angstrom": 2.25, "share_of_its_oxygens_on_Si": 0.32, "share_of_its_oxygens_on_Hf": 0.68}}, "Si_O_Si_bridges": 42, "oxygens_on_one_Si": 12, "O_O_bonds": 0}, "structure_from_the_learned_potentials": {"cell_angstrom": [10.5, 10.5, 29.0], "elements": "Si O Si O O O O O O Si O O O O Si Si O Si O Si O O O O Si O Si Si O O Si O O Si Si Si O O O Si O Si O O O Si Si Si Si O O O O O O O O O O O Si Si O O Si O O Si O O O O O O O Hf Hf O O Hf O O O Hf O O Hf O Hf O O Hf O Hf O O Hf Hf O O Hf O O Hf O O O O Hf Hf Hf O O O O O Hf O Hf O O O O O O O O Hf Hf O O O Hf Hf Hf O O O O O O Hf Hf O O O Y O O Y O Lu O Lu O Y Y O O O Lu O Lu O", "tags": "00010100001101010001111001111001111101100101001000011001000111011110001111212111112121212121211111221211212122221112212222211211122122121222122211111111111111111111", "positions_angstrom": [[9.522, 5.212, 6.38], [1.116, 10.161, 7.59], [8.882, 2.516, 6.373], [0.452, 0.103, 11.51], [2.77, 6.05, 5.547], [6.75, 3.376, 13.195], [8.828, 3.955, 5.596], [6.67, 3.954, 8.946], [2.35, 8.626, 5.665], [1.227, 9.735, 6.0], [6.559, 9.588, 16.496], [9.06, 5.963, 13.513], [7.623, 1.512, 6.106], [4.273, 8.396, 9.921], [9.323, 7.994, 6.319], [3.25, 4.484, 9.132], [2.025, 3.406, 5.285], [4.542, 7.228, 8.83], [2.175, 1.933, 7.335], [10.366, 1.373, 10.754], [8.777, 1.211, 10.49], [0.498, 1.6, 9.288], [0.363, 2.715, 11.508], [5.944, 7.46, 8.012], [6.15, 8.318, 6.632], [4.258, 2.66, 12.616], [5.163, 5.317, 15.187], [9.847, 7.848, 9.43], [2.772, 0.202, 9.566], [8.635, 5.38, 7.747], [1.447, 2.0, 5.878], [6.762, 10.045, 10.488], [6.136, 2.251, 10.829], [6.133, 10.038, 11.997], [0.027, 5.276, 13.585], [0.339, 4.162, 10.716], [1.71, 0.561, 5.157], [4.158, 3.179, 9.441], [4.54, 10.211, 11.68], [3.375, 7.465, 6.116], [9.518, 6.581, 5.537], [5.83, 2.336, 12.45], [7.717, 8.217, 6.212], [4.183, 5.786, 9.524], [3.365, 7.484, 7.741], [2.111, 4.739, 6.261], [0.809, 8.994, 11.486], [8.258, 4.146, 8.722], [6.875, 0.624, 7.272], [3.033, 4.495, 7.556], [9.944, 7.774, 7.825], [6.364, 0.831, 12.93], [0.64, 5.105, 12.028], [5.924, 9.937, 6.724], [8.842, 2.826, 7.971], [9.092, 9.177, 10.047], [4.935, 7.755, 5.66], [0.576, 4.932, 6.759], [10.242, 9.147, 5.631], [0.827, 8.181, 10.051], [8.133, 10.415, 9.749], [5.708, 2.698, 9.371], [5.98, 1.523, 8.264], [6.509, 5.894, 14.498], [3.465, 9.619, 10.622], [9.401, 4.205, 9.967], [8.855, 1.672, 15.632], [1.67, 0.915, 8.488], [10.326, 1.927, 6.001], [8.086, 10.448, 8.117], [1.799, 4.363, 9.926], [2.407, 9.096, 11.783], [6.313, 4.129, 18.936], [1.541, 8.86, 15.429], [1.406, 4.769, 23.838], [0.873, 9.764, 17.128], [8.411, 6.214, 22.308], [1.208, 3.398, 19.766], [8.398, 8.821, 19.313], [8.299, 0.311, 16.957], [10.092, 0.942, 17.955], [1.482, 0.98, 20.203], [6.654, 2.379, 21.832], [10.199, 1.997, 19.694], [1.399, 2.326, 23.775], [6.709, 6.588, 18.122], [3.155, 3.622, 23.414], [4.066, 8.533, 14.479], [6.656, 3.629, 23.419], [1.293, 5.802, 14.378], [4.909, 10.02, 23.835], [3.02, 2.305, 19.741], [10.153, 7.621, 21.817], [3.057, 7.933, 19.33], [8.393, 1.122, 20.256], [6.638, 1.109, 18.06], [0.285, 2.428, 15.588], [4.86, 10.348, 17.583], [6.659, 10.348, 22.021], [8.412, 10.026, 23.832], [6.801, 2.298, 19.674], [3.159, 5.093, 22.023], [3.179, 9.118, 17.598], [6.717, 7.856, 19.69], [10.156, 10.348, 22.011], [4.948, 1.57, 20.229], [3.154, 2.372, 21.827], [2.958, 6.502, 17.909], [4.909, 0.963, 22.312], [10.159, 8.875, 23.401], [1.407, 0.96, 22.3], [10.148, 2.375, 21.821], [1.229, 3.557, 16.834], [1.455, 6.577, 20.177], [8.313, 6.378, 20.236], [8.407, 2.333, 23.784], [4.909, 6.211, 22.311], [9.99, 6.215, 18.267], [3.16, 8.874, 23.405], [6.669, 7.627, 21.826], [3.163, 7.62, 21.822], [3.161, 10.344, 22.014], [4.903, 4.772, 23.843], [9.53, 9.316, 16.588], [5.082, 9.013, 19.26], [1.408, 7.578, 23.77], [3.475, 1.28, 18.1], [10.019, 7.642, 19.689], [8.206, 5.121, 18.369], [8.419, 7.583, 23.783], [6.658, 5.099, 22.029], [4.29, 0.664, 15.741], [8.407, 0.967, 22.306], [1.408, 6.206, 22.304], [4.909, 5.426, 18.188], [4.902, 2.329, 23.788], [8.792, 3.414, 19.257], [4.914, 7.579, 23.781], [8.408, 4.777, 23.839], [10.158, 5.093, 22.018], [4.749, 6.483, 19.96], [6.664, 8.876, 23.411], [10.154, 3.623, 23.41], [1.41, 10.02, 23.825], [6.764, 8.722, 12.763], [1.482, 0.838, 16.001], [3.378, 2.61, 16.384], [1.055, 8.785, 18.953], [3.522, 3.925, 18.51], [1.369, 5.044, 18.486], [10.366, 8.31, 12.558], [8.55, 7.487, 12.141], [4.849, 6.555, 16.249], [2.719, 3.934, 13.078], [3.873, 5.257, 14.219], [2.733, 7.108, 15.501], [6.07, 8.157, 14.966], [2.073, 2.561, 14.413], [5.164, 4.06, 16.21], [10.106, 3.786, 14.149], [2.86, 10.292, 14.502], [9.053, 6.741, 10.263], [7.982, 4.224, 14.587], [8.38, 4.509, 16.575]]}, "structure_after_r2SCAN": {"cell_angstrom": [10.5, 10.5, 29.0], "elements": "Si O Si O O O O O O Si O O O O Si Si O Si O Si O O O O Si O Si Si O O Si O O Si Si Si O O O Si O Si O O O Si Si Si Si O O O O O O O O O O O Si Si O O Si O O Si O O O O O O O Hf Hf O O Hf O O O Hf O O Hf O Hf O O Hf O Hf O O Hf Hf O O Hf O O Hf O O O O Hf Hf Hf O O O O O Hf O Hf O O O O O O O O Hf Hf O O O Hf Hf Hf O O O O O O Hf Hf O O O Y O O Y O Lu O Lu O Y Y O O O Lu O Lu O", "tags": "00010100001101010001111001111001111101100101001000011001000111011110001111212111112121212121211111221211212122221112212222211211122122121222122211111111111111111111", "positions_angstrom": [[9.522, 5.212, 6.38], [1.116, 10.161, 7.59], [8.882, 2.516, 6.373], [0.492, 0.12, 11.481], [2.77, 6.05, 5.547], [6.635, 3.737, 12.912], [8.828, 3.955, 5.596], [6.67, 3.954, 8.946], [2.35, 8.626, 5.665], [1.227, 9.735, 6.0], [6.729, 10.294, 16.35], [9.071, 6.03, 13.328], [7.623, 1.512, 6.106], [4.305, 8.403, 9.922], [9.323, 7.994, 6.319], [3.249, 4.478, 9.119], [2.025, 3.406, 5.285], [4.542, 7.228, 8.83], [2.175, 1.933, 7.335], [10.37, 1.388, 10.756], [8.787, 1.223, 10.479], [0.519, 1.622, 9.294], [0.309, 2.744, 11.521], [5.944, 7.46, 8.012], [6.15, 8.318, 6.632], [4.181, 2.636, 12.607], [5.344, 5.824, 14.543], [9.765, 7.835, 9.441], [2.778, 0.198, 9.542], [8.635, 5.38, 7.747], [1.447, 2.0, 5.878], [6.684, 10.208, 10.446], [6.075, 2.285, 10.799], [6.093, 10.228, 11.975], [0.093, 5.528, 13.486], [0.333, 4.178, 10.724], [1.71, 0.561, 5.157], [4.146, 3.172, 9.403], [4.474, 10.315, 11.657], [3.375, 7.465, 6.116], [9.518, 6.581, 5.537], [5.781, 2.507, 12.401], [7.717, 8.217, 6.212], [4.182, 5.782, 9.523], [3.365, 7.484, 7.741], [2.111, 4.739, 6.261], [0.756, 8.99, 11.483], [8.258, 4.146, 8.722], [6.875, 0.624, 7.272], [3.033, 4.495, 7.556], [9.944, 7.774, 7.825], [6.301, 1.03, 12.922], [0.72, 5.198, 11.938], [5.924, 9.937, 6.724], [8.842, 2.826, 7.971], [8.992, 9.158, 10.048], [4.935, 7.755, 5.66], [0.576, 4.932, 6.759], [10.242, 9.147, 5.631], [0.747, 8.191, 10.029], [8.104, 10.443, 9.752], [5.696, 2.708, 9.335], [5.98, 1.523, 8.264], [6.673, 6.494, 13.94], [3.445, 9.608, 10.606], [9.416, 4.22, 9.945], [8.762, 2.348, 15.486], [1.67, 0.915, 8.488], [10.326, 1.927, 6.001], [8.086, 10.448, 8.117], [1.84, 4.318, 9.957], [2.384, 9.011, 11.714], [6.444, 5.095, 18.433], [1.841, 9.498, 14.917], [1.532, 5.758, 23.354], [1.219, 10.381, 16.565], [8.538, 7.203, 21.824], [1.388, 4.451, 19.403], [8.505, 9.876, 18.749], [8.436, 0.914, 16.859], [10.283, 1.914, 17.533], [1.601, 1.984, 19.738], [6.78, 3.367, 21.348], [10.36, 3.046, 19.225], [1.526, 3.314, 23.291], [6.778, 7.608, 17.554], [3.281, 4.61, 22.93], [4.451, 9.238, 14.271], [6.782, 4.617, 22.934], [1.292, 6.319, 14.173], [5.035, 11.009, 23.35], [3.133, 3.273, 19.28], [10.279, 8.61, 21.333], [3.174, 8.854, 18.948], [8.56, 2.106, 19.758], [6.731, 1.973, 17.716], [0.381, 2.934, 15.56], [5.01, 11.264, 17.272], [6.785, 11.337, 21.537], [8.538, 11.015, 23.348], [6.944, 3.266, 19.215], [3.285, 6.081, 21.538], [3.354, 9.99, 17.216], [6.844, 8.852, 19.193], [10.282, 11.336, 21.527], [5.075, 2.572, 19.761], [3.28, 3.36, 21.342], [3.1, 7.43, 17.456], [5.036, 1.952, 21.828], [10.285, 9.864, 22.916], [1.533, 1.948, 21.816], [10.274, 3.364, 21.337], [1.3, 4.229, 16.632], [1.575, 7.522, 19.7], [8.408, 7.427, 19.724], [8.534, 3.322, 23.3], [5.036, 7.2, 21.827], [10.121, 7.19, 17.802], [3.287, 9.862, 22.92], [6.796, 8.615, 21.342], [3.289, 8.608, 21.338], [3.287, 11.333, 21.53], [5.029, 5.761, 23.358], [9.789, 10.079, 16.259], [5.175, 9.964, 18.974], [1.535, 8.567, 23.286], [3.563, 2.143, 17.714], [10.163, 8.637, 19.195], [8.318, 6.11, 17.906], [8.545, 8.571, 23.299], [6.784, 6.088, 21.545], [4.556, 1.493, 15.422], [8.533, 1.956, 21.822], [1.534, 7.195, 21.82], [5.005, 6.36, 17.794], [5.028, 3.318, 23.304], [8.917, 4.448, 18.846], [5.04, 8.568, 23.297], [8.534, 5.765, 23.355], [10.284, 6.082, 21.534], [4.899, 7.407, 19.512], [6.79, 9.865, 22.926], [10.281, 4.611, 22.926], [1.536, 11.009, 23.341], [6.832, 9.01, 12.735], [1.736, 1.488, 15.527], [3.55, 3.424, 15.97], [1.22, 9.744, 18.552], [3.678, 4.829, 17.941], [1.489, 5.981, 17.974], [10.232, 8.335, 12.481], [8.336, 7.506, 12.124], [4.91, 6.952, 15.728], [2.877, 4.354, 12.647], [4.039, 5.854, 13.566], [2.916, 7.701, 14.838], [6.337, 8.642, 14.985], [2.19, 3.493, 14.231], [5.521, 4.489, 15.435], [10.15, 4.059, 14.06], [3.357, 11.042, 14.041], [8.932, 6.731, 10.228], [7.962, 4.311, 14.512], [8.468, 5.45, 16.161]]}, "run_times": ["melt and quench of 2 cells with the learned potential PET-MAD, 64 runs (164 atoms): 2,047 to 5,212 s each on 4 vCPUs (AMD EPYC, Intel Xeon).", "r²SCAN relaxation, 128 runs (164 atoms): 135 to 1,045 s each on 16 vCPUs (AMD EPYC, Intel Xeon).", "HSE06 single point, 4 runs (164 atoms): 810 to 1,024 s each on 16 vCPUs (Intel Xeon)."]}